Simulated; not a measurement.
{"formula": "FeCo4Ni7", "space_group": "P-1", "property": "magnetic ground state among collinear orders", "method": {"name": "r²SCAN", "program": "dft", "known_error": "On metals of V to Ni other than oxides and halides in our tests, it told rightly whether a magnet has a net moment or is an antiferromagnet in 82 of 96, made strong magnets' net moments 14% too large on average, and gave moments to 13 of 22 that have no magnetic order. Its competing phases and elements may have used any of our builds. Put on one zero, their energies agreed within 0.13 meV per atom in nine of ten, but about one magnetic run in fifty ended in another state."}, "notes": ["The moments are spins alone, and a site's is that within a sphere whose radius is about 0.4 of its atom's shortest bond.", "A label such as Co1 counts that element's sites, in the structure's order.", "Moments that are too large can reverse the polarisation's sign, as they do in iron.", "r²SCAN puts the magnetic metals Cr, Fe and Co too low in energy beside many of their compounds, so one that has been made can seem unstable, most of all where that element is among its competing phases.", "In our tests r²SCAN made most magnetic metals' net moments too large, a few by over half. A weak moment can be several times too large, and even a large one may not be real."], "caution": "Some of these results are doubtful; see the notes after them.", "values": {"magnetic_order": "ferromagnetic", "kind_of_order_is_decided_in_this_method": true, "net_moment_μB_per_formula_unit": 15.31, "magnetisation_T": 1.39, "site_moments_μB": {"Fe": 3.06, "Co1": 1.96, "Co2": 2.02, "Ni1": 0.76, "Ni2": 0.76, "Ni3": 0.77, "Ni4": 0.78}, "spin_polarisation_at_fermi_level_percent": -66, "list_of_orders": [{"order": "parallel spins", "energy_meV_per_magnetic_atom": 0}, {"order": "spins opposed in all of the Co1–Co1 pairs at 2.43 Å, all of the Co2–Co2 pairs at 2.44 Å, none of the Co1–Co2 pairs at 2.46 Å and none of the Co1–Fe pairs at 2.49 Å", "energy_meV_per_magnetic_atom": 86}, {"order": "spins opposed in none of the Co1–Co1 pairs at 2.43 Å, all of the Co2–Co2 pairs at 2.44 Å, none of the Co1–Co2 pairs at 2.46 Å and none of the Co1–Fe pairs at 2.49 Å", "energy_meV_per_magnetic_atom": 97}, {"order": "Co opposed to Fe (spins opposed in none of the Co1–Co1 pairs at 2.43 Å, none of the Co2–Co2 pairs at 2.44 Å, none of the Co1–Co2 pairs at 2.46 Å and all of the Co1–Fe pairs at 2.49 Å)", "energy_meV_per_magnetic_atom": 103}]}, "structure": {"cell": {"a": 4.235, "b": 5.007, "c": 6.469, "alpha": 78.91, "beta": 72.85, "gamma": 90.08}, "sites": [["Fe", "1a", 0, 0, 0], ["Co", "2i", 0.0029, 0.1683, 0.3367], ["Co", "2i", 0.4972, 0.5823, 0.6659], ["Ni", "1c", 0, 0.5, 0], ["Ni", "2i", -0.0012, 0.3337, 0.6669], ["Ni", "2i", 0.4984, 0.2536, 0.9985], ["Ni", "2i", 0.4976, 0.0826, 0.6661]], "relaxed_in": "r²SCAN", "starting_structure": "a calculated one from the Alexandria database"}, "ground_state": {"method": "r²SCAN", "program": "dft", "energy_above_hull_meV_per_atom": 31}, "notes_on_the_results": {"notes": ["By their coarse meshes of k-points, the list's energies can be several meV off.", "The polarisation is averaged over about 0.1 eV, and is negative since it favours the minority spin.", "This is the lowest state found from 36 collinear starts. The list's distances and energies, per Fe or Co or Ni atom, are from rougher runs with fewer k-points, on the structure relaxed from parallel spins. With the two compared states relaxed and with the full k-points, the best other state lies 78 meV per Fe or Co or Ni atom higher. The list leaves out further states, from +107 up."]}}